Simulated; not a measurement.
{"material": "amorphous Hf₉₅Nb₅ oxide", "nominal_atomic_percent": {"Hf": 31.4, "Nb": 1.65, "O": 66.94}, "how_its_cells_were_made": "The learned potential PET-MAD-S 1.6 cooled 6 melts of about 100 atoms (starting temperature 4200 to 4500 K) at 92 to 99 K/ps, with its pressure corrected to DFT's, to 45% of their starting temperature, and then to 300 K in a few ps. VASP, in r²SCAN+rVV10 without spin, then relaxed each glass's atoms and volume at 0 K. Springs kept the hot anions from pairing. So fast a quench leaves more disorder than a real glass has, and the composition may really crystallise or unmix.", "cell": "Number 3 of 6. One cell's values scatter about the glass's.", "atoms_in_the_cell": {"Hf": 31, "Nb": 2, "O": 67}, "structure": {"method": "A learned potential's quench, last relaxed in r²SCAN+rVV10 by our DFT code.", "cubic_cell_side_angstrom": 10.634, "positions_angstrom": {"Hf": [[0.09, 10.02, 9.36], [8.67, 2.72, 2.19], [2.92, 9.81, 0.2], [0.33, 10.28, 2.1], [4.87, 0.02, 3.48], [1.98, 10.56, 4.89], [0.97, 5.55, 6.51], [6.3, 7.89, 5.79], [3.63, 3.17, 9.6], [4.07, 3.29, 5.15], [6.98, 3.9, 5.52], [2.95, 8.71, 7.6], [8.15, 10.37, 0.72], [5.87, 8.95, 8.94], [6.77, 3.88, 10.11], [8.77, 7.02, 8.88], [8.94, 6.16, 4.45], [5.45, 1.1, 0.76], [10.09, 8.89, 6.04], [4.08, 5.67, 7.48], [0.66, 4.7, 10.09], [10.12, 2.84, 4.91], [8.26, 0.97, 7.72], [1.57, 2.01, 7.42], [8.07, 10.23, 4.07], [4.79, 0.75, 6.96], [6.26, 5.51, 2.71], [9.09, 4.0, 7.94], [9.2, 7.42, 1.37], [2.74, 2.48, 1.94], [1.21, 5.03, 2.91]], "Nb": [[3.97, 6.07, 0.07], [3.12, 7.64, 2.77]], "O": [[10.45, 5.66, 8.22], [7.64, 2.73, 8.6], [6.3, 10.06, 10.57], [1.79, 8.91, 9.23], [5.46, 2.31, 9.79], [9.74, 3.58, 9.86], [4.47, 7.3, 8.87], [3.79, 7.89, 0.61], [6.49, 0.15, 7.96], [2.69, 0.18, 6.99], [4.1, 10.0, 9.15], [6.76, 0.13, 2.5], [7.16, 7.85, 7.65], [8.68, 10.47, 6.08], [10.38, 6.97, 5.73], [8.28, 4.15, 3.9], [7.85, 7.96, 10.38], [7.82, 6.73, 2.6], [2.52, 6.08, 1.54], [7.43, 4.2, 1.42], [2.66, 5.22, 9.41], [1.18, 0.24, 0.21], [1.34, 3.87, 1.15], [9.89, 8.57, 8.05], [4.65, 6.92, 6.11], [4.32, 10.1, 1.66], [3.8, 1.12, 4.97], [10.3, 6.4, 2.76], [7.78, 5.29, 9.02], [4.86, 7.0, 2.99], [0.18, 4.78, 4.74], [2.3, 6.81, 7.28], [1.78, 8.85, 1.84], [5.3, 4.39, 6.49], [4.88, 9.24, 6.94], [1.09, 1.73, 5.38], [8.66, 1.58, 3.91], [3.38, 9.29, 4.03], [8.75, 0.09, 9.46], [9.61, 1.02, 1.47], [3.39, 1.43, 0.23], [1.86, 0.84, 2.86], [7.38, 1.83, 0.72], [0.24, 3.53, 6.92], [10.63, 0.82, 7.89], [8.9, 9.28, 2.46], [6.2, 9.69, 4.75], [5.91, 2.05, 5.82], [2.18, 6.61, 3.96], [3.7, 2.36, 7.61], [8.39, 8.21, 4.92], [1.45, 9.01, 6.15], [6.82, 6.11, 4.78], [5.53, 4.01, 3.94], [1.63, 2.95, 9.16], [5.71, 5.83, 0.69], [10.05, 6.34, 10.56], [10.49, 3.23, 2.91], [2.73, 4.42, 6.3], [8.45, 5.17, 6.37], [8.59, 2.62, 6.33], [10.02, 9.16, 0.45], [4.65, 1.86, 2.54], [2.71, 3.68, 3.6], [0.05, 9.99, 4.21], [5.02, 4.73, 9.17], [3.91, 3.95, 0.83]]}}, "density": {"method": "The volume that VASP's r²SCAN+rVV10 gave after the learned potential's quench.", "known_error": "It was 4% from the measured density (root mean square) in 45 oxide glasses and dense films.", "g_per_cm3": 9.38}, "thermal_conductivity": {"method": "Calculated by the harmonic theory of Allen and Feldman, in r²SCAN+rVV10 without spin, by our plane-wave PAW DFT code. That relaxed the cell's atoms again at its volume, to 0.003 eV/Å, and found its force constants by perturbation theory, at 500 eV and Γ. They were interpolated to 4×4×4 wavevectors, with the long-ranged forces of the Born charges. A mode's diffusivity sums its couplings to the others by the heat flux, and we gave that sum's delta function a Gaussian's standard deviation of 1.1 meV, which is four spacings of the lower half of the modes. The modes have Bose–Einstein statistics, and the structure is frozen at every temperature. Anharmonicity, the long free paths of sound waves, any electrons' heat and a film's interfaces are left out.", "known_error": "It usually reads low, and it failed its check on films. For about 55 bulk oxide glasses at room temperature, it gave a median 0.8 of the measured value, and 0.65 to 1.1 for eight in ten. About a quarter of those were measured as diffusivities, which we multiplied by our own heat capacities. For 19 oxide and nitride films the median was 0.8 too, but that range was 0.5 to 1.6, and it predicted the changes between one laboratory's films no better than assuming none. In–Zn and In–Ga–Zn oxides read 0.45 to 0.75, and no oxide of Hf or Zr could be checked. Other temperatures are nearly unchecked, and the cold values can be much lower still, as Si₃N₄'s was at 100 K.", "at_300_k_w_per_m_k": 0.888, "along_x_y_and_z_at_300_k_w_per_m_k": [0.924, 0.861, 0.879], "by_temperature_w_per_m_k": {"100 K": 0.423, "150 K": 0.591, "200 K": 0.722, "250 K": 0.818, "300 K": 0.888, "400 K": 0.976, "500 K": 1.03, "600 K": 1.05}}, "dielectric_response": {"method": "Perturbation theory in r²SCAN+rVV10 by our DFT code, on a shifted 2×2×2 mesh, with the ions' part from the harmonic modes at Γ. One soft mode can dominate that part in a cell.", "known_error": "These weren't themselves checked against measurements. In 356 oxide cells both constants were a median 2% above those of a method in VASP, whose static constant erred by about 25% against measured oxides. That one was 1.6 to 1.8 times too high for five of nine films with much La or Zr, and only 0.4 to 0.6 of the four highest measured constants, those of Nb₂O₅, SrTa₂O₆, LaLuO₃ and a bismuth borate.", "electronic_dielectric_constant": 4.56, "static_dielectric_constant": 20.2, "mean_born_charges_e": {"Hf": 5.08, "Nb": 5.62, "O": -2.52}}, "run_times": ["r²SCAN+rVV10 relaxation, perturbation theory with a field and Allen–Feldman sums in our DFT code (100 atoms): 824 s on 16 vCPUs (AMD EPYC)."]}